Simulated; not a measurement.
{"formula": "CeTeCl", "space_group": "P4/nmm", "property": "altermagnetism and spin splitting", "method": {"name": "r²SCAN+rVV10", "program": "dft", "known_error": "Its classing of a given order agreed with a second analysis for all 137 antiferromagnets in our tests, so it is as sure as the calculated order and structure."}, "notes": ["These values belong to the calculated collinear order, which may well not be the real one, and another order would have others.", "The values leave out spin–orbit coupling.", "The remaining notes are on the crystal's structure and ground state.", "r²SCAN leaves the 4f electron of trivalent Ce at the Fermi level, which can make an insulator a metal. A partly filled 4f shell has several states in r²SCAN, and a calculation can end in one that is up to 0.1 eV per atom above the lowest.", "The ground state leaves out spin–orbit coupling, which may narrow its gap.", "Beside the open 4f shell of trivalent Ce, Eu or Yb, the gap in r²SCAN+rVV10 usually opens at the 4f levels, and was 4 to 8 times too narrow in our tests on five oxides.", "r²SCAN+rVV10 can choose the wrong magnetic order, or give one to a crystal that really has none."], "caution": "The crystal's structure or ground state is in some doubt; see the notes after the results.", "structure": {"origin_choice": 2, "cell": {"a": 4.493, "c": 8.219}, "sites": [["Ce", "2c", 0.25, 0.25, 0.2405], ["Te", "2c", 0.25, 0.25, 0.6381], ["Cl", "2a", 0.75, 0.25, 0]], "relaxed_in": "r²SCAN+rVV10", "starting_structure": "a calculated one from the Materials Project"}, "values": {"is_altermagnet": false, "largest_spin_moment_within_a_sphere_μB": 1.01}, "ground_state": {"method": "r²SCAN+rVV10", "program": "dft", "energy_above_hull_meV_per_atom": 0, "magnetic_order": "antiferromagnetic", "kind_of_order_is_decided_in_this_method": false}, "notes_on_the_results": {"notes": ["In the calculated order, spins are parallel out to 4.49 Å, and opposed in all of the Ce–Ce pairs at 5.07 Å and in all at 5.32 Å. The real crystal's pattern can be another.", "It isn't an altermagnet, since an inversion takes one spin's atoms to the other's, which makes the two spins' bands the same at every k-point. None of the orders that were searched is one.", "The remaining notes are on the crystal's structure and ground state.", "The magnetic order is undecided, since the lowest states are too close to rank with confidence.", "The gap depends on the order: in r²SCAN+rVV10 and on the same k-points, another state, with a net moment of 1.0 μB per formula unit, has a gap that is 0.09 eV narrower."]}}